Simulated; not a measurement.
{"formula": "HfPdAuGa", "space_group": "F-43m", "property": "optical response and colour of a metal", "method": {"name": "r²SCAN", "program": "dft", "known_error": "In our tests on 21 metals, its reflectance near 633 nm missed the measured one by 4 percentage points in the median, but by 19 to 28 in copper, TiN and AuAl₂, and in an earlier test by 38 in VN."}, "notes": ["The spectrum is that of independent particles, without local fields or spin–orbit coupling. The free electrons' damping isn't calculated, but taken as 0.1 eV. The transitions between bands are smeared by 0.1 eV, and their lifetimes, which would smooth peaks and dips, are left out.", "A reflectance is a flat surface's at normal incidence, and the colour is that of its mirror reflection in daylight. They and ε are means over polarisations. The film is free-standing and has that mean ε, and the sunlight is AM1.5G. The sphere is far smaller than the wavelength, and a value for a range is a mean over photon energy. The dip is the lowest clear local minimum from 390 to 750 nm, and its place is only rough.", "r²SCAN puts the filled d bands of Au too high, so any transitions from them begin too low, in a true metal by some tenths of an eV.", "The lowest plasmon is taken as the first energy at which ε₁ rises through zero with an ε₂ under 2, or under 5 if that zero is sharp. The strongest peak of energy loss can lie far higher. Over 8 eV ε₁ often grazes zero, so the plasmon can be many eV wide, and another zero could have counted. Its energy hasn't been tested against measurement."], "values": {"unscreened_plasma_energy_of_free_electrons_eV": 5.4, "lowest_plasmon_eV": 13.37, "interband_onset_eV": null, "reflectance_percent": {"450 nm": 36, "550 nm": 55, "633 nm": 62, "650 nm": 64}, "permittivity_at_633_nm": {"ε1": -8.1, "ε2": 17}, "dip_in_reflectance": {"wavelength_nm": 390, "reflectance_percent": 35}, "interband_ε2": {"0.5 eV": 15, "0.75 eV": 19, "1 eV": 28, "1.25 eV": 26, "1.5 eV": 30, "2 eV": 16, "3 eV": 9.3, "5 eV": 13}, "plasmonic_quality_−ε1/ε2_at_633_nm": 0.48, "colour_CIELAB": {"L*": 79, "a*": 1, "b*": 19, "C*": 19}, "sunlight_absorbed_by_an_opaque_piece_percent": 42, "daylight_through_a_10_nm_film_percent": 33, "absorption_of_a_small_sphere_in_water_um2_per_um3": {"400 to 700 nm": 20, "700 to 1350 nm": 4.6}, "mean_interband_ε2_from_800_to_2500_nm": 24}, "structure": {"cell": {"a": 6.478}, "sites": [["Hf", "4a", 0, 0, 0], ["Pd", "4c", 0.25, 0.25, 0.25], ["Au", "4d", 0.75, 0.75, 0.75], ["Ga", "4b", 0.5, 0.5, 0.5]], "relaxed_in": "r²SCAN", "starting_structure": "a calculated one from the Alexandria database"}, "ground_state": {"method": "r²SCAN", "program": "dft", "energy_above_hull_meV_per_atom": 116, "magnetic_order": "none"}, "notes_on_the_results": {"notes": ["The mean ε₁ first rises through zero at 1.29 eV, but with an ε₂ of 27 that is too damped to count as a plasmon. The lowest zero that is sharp, or has little loss, is the plasmon at 13.37 eV.", "Up to 8 eV, the mean ε₂ of the transitions between bands has local peaks of 37 at 1.6 eV and 14 at 4.6 eV. It is already over 1 at 0.3 eV, the lowest energy that is looked at, so no onset is given. A clear window, in which it stays under 1 just above the plasmon, is looked for only where the plasmon lies under 5 eV.", "Between 0.5 and 5 eV, a small sphere of it in water absorbs with its most prominent peak at 2.51 eV, where its cross-section for each volume is 29 μm² per μm³ and ε is −1.3 + 8.7i. By 5 eV that cross-section has risen further, to 39. The sphere's plasmon needs ε₁ near −3.5 and a small ε₂."]}, "run_times": {"this_property": ["r²SCAN single point with independent-particle optics (4 atoms, 1,024 k-points, 70 bands, k·p interpolation between the k-points): 44 s on 4 vCPUs (Intel Xeon)."]}}